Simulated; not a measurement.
{"formula": "RbKCeBr6", "space_group": "P-31c", "property": "spin–orbit splittings at the band edges", "method": {"name": "r²SCAN with spin–orbit coupling", "program": "dft", "known_error": "In our tests on 11 semiconductors with no atom heavier than tellurium, r²SCAN's split-off energies were typically 5% under the measured ones (in Carrier and Wei, arXiv:cond-mat/0403409), while its gaps are usually too narrow, and its spin splittings have had only one test against measurement (Sakano et al., arXiv:1205.3005)."}, "notes": ["The bands, and so the gap, were made self-consistent with spin–orbit coupling, with no atom moved.", "The crystal has an inversion, which with time reversal keeps every level twofold, so no band's spins are split.", "Coordinates of k are in the reciprocal axes of the conventional cell.", "The remaining notes are on the crystal's structure and ground state.", "r²SCAN leaves the 4f electron of trivalent Ce at the Fermi level, which can make an insulator a metal. A partly filled 4f shell has several states in r²SCAN, and a calculation can end in one that is up to 0.1 eV per atom above the lowest.", "The gap of a halide in r²SCAN+rVV10 is typically 25 to 35% too narrow, by our tests."], "caution": "The crystal's structure or ground state is in some doubt; see the notes after the results.", "values": {"r²SCAN_gap_without_the_coupling_eV": 1.45, "r²SCAN_gap_with_the_coupling_eV": 1.36, "valence_top_at": "near k = (0.67, −0.33, 0.33)", "conduction_bottom_at": "Γ", "valence_spin_splitting_meV": 0, "valence_spin_splitting_coefficient_α_eV_Å": 0, "conduction_spin_splitting_meV": 0, "conduction_spin_splitting_coefficient_α_eV_Å": 0}, "structure": {"cell": {"a": 8.041, "c": 12.926}, "sites": [["Rb", "2b", 0, 0, 0], ["K", "2c", "1/3", "2/3", 0.25], ["Ce", "2d", "2/3", "1/3", 0.25], ["Br", "12i", 0.0443, 0.3888, 0.6262]], "relaxed_in": "r²SCAN+rVV10", "starting_structure": "a calculated one from the Alexandria database"}, "ground_state": {"method": "r²SCAN+rVV10", "program": "dft", "energy_above_hull_meV_per_atom": 48, "magnetic_order": "none"}, "notes_on_the_results": {"notes": ["Without the coupling, neither edge is a threefold level that lies clear of the other bands, so no split-off energy is given.", "The remaining notes are on the crystal's structure and ground state.", "Its Ce comes out tetravalent, with no moment, which is doubtful in a compound without N, O, F or Cl: in our tests Ce was trivalent in all 30 such compounds that had a gap and a measured structure, though most of their formulas ask for that. So the real crystal, if it exists, may have moments on Ce, and then a narrower gap or none, whatever the method's usual error."]}, "run_times": {"this_property": ["r²SCAN single point, 2 runs (18 atoms): 17 s (18 k-points) and 33 s (75 k-points) on 4 vCPUs (Intel Xeon).", "r²SCAN single point with band energies, 2 runs (18 atoms, 18 k-points): 6 s (bands at 34 k-points) and 7 s (bands at 28 k-points) on 16 vCPUs (AMD EPYC).", "r²SCAN+SOC single point with band energies (18 atoms, 18 k-points, with a search for the band edges over many further k-points): 8 s on 16 vCPUs (AMD EPYC).", "Together these used 8.9 vCPU-minutes."]}}